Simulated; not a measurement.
{"formula": "In2Se3", "space_group": "Imm2", "property": "point defect", "of": {"defect": "Dy on In's site"}, "method": {"name": "HSE06 supercell at one k-point, with the atoms held where r²SCAN+rVV10 left them after a search in PBEsol, and corrected for its size, with the 4f electrons of Dy held in the core, as many as Dy³⁺ has", "program": "VASP 6.6.1, with our DFT code for the band gap and the permittivities, and pydefect 0.10.1 for the correction", "known_error": "This sort of defect wasn't checked systematically, but donors' levels deeper than 0.1 eV were 0.3 eV from measured ones on average, and anion vacancies' 0.5 eV; any level at which the 4f shell of Dy gains or loses an electron is missing, and so is any charge that needs one; it binds localised holes less deeply than our study in r²SCAN, by up to 2 eV in the widest gaps."}, "notes": ["Charges from +2 to −2 were calculated, in a supercell of 50 atoms whose images lie 12.3 Å apart. There, at one mean-value k-point, away from Γ, VASP relaxed 17 defect structures with PBEsol, and then, with r²SCAN+rVV10, the best at each charge that the defect held. A relaxation stops, often at its first step in the second functional, once it is predicted to gain under 4 meV more in the first or 8 meV in the second, and that gain is counted. One that runs out of steps may have up to 50 meV left. The size correction (after Kumagai and Oba) uses a static permittivity of 9.5 to 16.2 by axis.", "The 4f electrons of Dy are held in the core, so any band edge, level or trapping that they would bring is left out.", "An electron that might trap itself beside it wasn't sought. Only the nearest neighbours are listed, so longer bonds may be left out."], "caution": "Some of these results are doubtful; see the notes after them.", "structure": {"cell": {"a": 4.084, "b": 12.31, "c": 5.777}, "sites": [["In", "4d", 0, 0.1584, 0], ["Se", "2a", 0, 0, 0.2767], ["Se", "4d", 0, 0.3473, 0.2102]], "relaxed_in": "r²SCAN+rVV10", "starting_structure": "a guess, made by putting other elements into another crystal's structure, and relaxing or resizing it with learned potentials"}, "values": {"host_band_gap_eV": 1.13, "stable_charges": [1, 0], "transition_levels": [{"charges": "+1/0", "above_valence_band_eV": 0.01, "below_conduction_band_eV": 1.13}]}, "ground_state": {"method": "r²SCAN+rVV10", "program": "our DFT code", "energy_above_hull_meV_per_atom": 14, "magnetic_order": "none"}, "notes_on_the_results": {"notes": ["VASP then ran HSE06 on two of the defect's structures and on the perfect cell, with the atoms held. Those are the states that were stable in r²SCAN or might become so, and the hybrid hasn't tested any other charge. The valence-band top is the perfect cell's highest level, moved by r²SCAN's step from its k-point to the true top, and the gap of 1.1 eV is HSE06's by our DFT code.", "As the Fermi level rises through the gap, the defect's charge goes from +1 to 0. (+1/0) lies 0.01 eV above the valence-band top and 1.13 eV below the conduction-band bottom. No negative state was found to be stable in the gap.", "Counting from the valence-band top, the study from r²SCAN+rVV10's energies, in the same gap, has (+1/0) at 0.12 eV. That study's energy at a charge of +1 isn't plain r²SCAN's, whose self-interaction tends to spread a carrier. The trapped hole's energy is taken from its orbital, as calculated in the same structure without that carrier.", "At a charge of 0, it has 4 Se at 2.65 to 2.94 Å, where In had 4 Se at 2.52 to 2.64 Å, and lies 0.7 Å off the site, and 2 Se atoms have moved 0.7 to 0.8 Å off their sites. At a charge of +1, with one unpaired electron and 83% of the atoms' spin on two Se, it has 5 Se at 2.72 to 3.28 Å, where In had 4 Se at 2.52 to 2.64 Å, and lies 0.6 Å off the site, and 2 Se atoms have moved 0.8 to 0.9 Å off their sites.", "The level (+1/0) lies so near the valence-band top that the charge +1 may not be stable.", "The remaining notes are on the crystal's structure and ground state.", "The crystal lies 14 meV per atom above another structure of this formula, one built by analogy with a form of In₂S₃, in space group I4_1/amd.", "Another structure of this formula, a measured one (COD 2106380) in space group P6_1, lies 10 meV per atom below the crystal.", "At its size, the gap in r²SCAN+rVV10 is typically 20 to 40% too narrow, by our tests, and can be under half the real one."]}, "run_times": {"this_property": ["Our DFT code, r²SCAN single point, 2 runs (5 atoms): 4 s (64 k-points) and 12 s (243 k-points) on 4 vCPUs.", "Our DFT code, r²SCAN single point with band energies, 2 runs (5 atoms, 144 k-points): 8 s (bands at 8 k-points) and 21 s (bands at 163 k-points) on 4 vCPUs.", "Our DFT code, HSE06 single point with band energies (5 atoms, 135 k-points, bands at 1 k-point): 65 s on 16 vCPUs (Intel Xeon).", "Our DFT code, r²SCAN single point with band energies (5 atoms, 135 k-points, bands at 4 k-points): 9 s on 4 vCPUs (Intel Xeon).", "Our DFT code, r²SCAN DFPT Γ-point phonons, permittivity and Born charges with their ground state (5 atoms, 243 k-points, further k-points of its own for the field's response): 67 s on 16 vCPUs (Intel Xeon).", "pydefect, finite-size charge corrections, 17 runs: 2 to 6 s each on 4 vCPUs, summing to 48 s.", "Its runs, timed or not, include those on the perfect crystal, and the semilocal search for the defect's structures."]}}